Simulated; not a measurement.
{"formula": "CaZrS3", "space_group": "Pnma", "property": "point defect", "of": {"defect": "N on S's site", "site": ["S", "4c", 0.4648, 0.25, 0.6253]}, "method": {"name": "HSE06 supercell at one k-point, with the atoms held where r²SCAN left them after a search in PBEsol, and corrected for its size", "program": "VASP 6.6.1, with our DFT code for the band gap and the permittivities, and pydefect 0.10.1 for the correction"}, "notes": ["The remaining notes are on the crystal's structure and ground state.", "The gap in r²SCAN is typically 20 to 30% too narrow, by our tests."], "caution": "Some of these results are doubtful; see the notes after them.", "structure": {"cell": {"a": 7.056, "b": 9.623, "c": 6.556}, "sites": [["Ca", "4c", 0.0921, 0.25, 0.4671], ["Zr", "4a", 0, 0, 0], ["S", "4c", 0.4648, 0.25, 0.6253], ["S", "8d", 0.1904, 0.5635, 0.683]], "relaxed_in": "r²SCAN", "starting_structure": "a calculated one from the Materials Project"}, "values": {"host_band_gap_eV": 2.03, "stable_charges": [3, -1], "transition_levels": [{"charges": "+3/-1", "above_valence_band_eV": 0.55, "below_conduction_band_eV": 1.48}]}, "ground_state": {"method": "r²SCAN", "program": "our DFT code", "energy_above_hull_meV_per_atom": 29, "magnetic_order": "none"}, "notes_on_the_results": {"notes": ["Charges from +3 to −1 were calculated, in a supercell of 60 atoms whose images lie 9.6 Å apart. There, at one mean-value k-point, away from Γ, VASP relaxed 19 defect structures with PBEsol, and then, with r²SCAN, the best at each charge that the defect held. A relaxation stops, often at its first step in the second functional, once it is predicted to gain under 4 meV more in the first or 8 meV in the second, and that gain is counted. One that runs out of steps may have up to 50 meV left. The size correction (after Kumagai and Oba) uses a static permittivity of 45 to 46 by axis. Of two sites it is on the one that is lowest at a charge of −1, by 0.32 eV in PBEsol. Its other charges were started only there, and on another site its levels may differ.", "VASP then ran HSE06 on five of the defect's structures and on the perfect cell, with the atoms held. Those are the states that were stable in r²SCAN or might become so, and the hybrid hasn't tested any other charge. The valence-band top is the perfect cell's highest level, moved by r²SCAN's step from its k-point to the true top, and the gap of 2.0 eV is HSE06's by our DFT code.", "As the Fermi level rises through the gap, the defect's charge goes from +3 to −1. (+3/−1) lies 0.55 eV above the valence-band top and 1.48 eV below the conduction-band bottom. It takes more than one electron at once (negative U), and there the charge +2 lies 0.25 eV higher, +1 lies 0.46 eV higher and 0 lies 0.55 eV higher by a hydrogen-like estimate.", "Counting from the valence-band top, the study from r²SCAN's energies, in the same gap, has (+3/−1) at 0.43 eV.", "At a charge of −1, it has 2 Zr at 2.03 Å and 2 Ca at 2.70 Å, where S had 2 Zr at 2.55 Å and 2 Ca at 2.82 Å. At a charge of +3, it has 2 S at 1.80 Å, 1 Zr at 2.16 Å and 1 Ca at 2.40 Å, where S had 2 Zr at 2.55 Å and 2 Ca at 2.82 Å (of which 1 Ca is now 4.68 Å away and 1 Zr is now 4.52 Å away), and lies 2.2 Å off the site.", "At a charge of +2, HSE06 leaves a force of 0.8 eV/Å, net of any in the perfect cell, on an atom of a localised state that misses being stable by 0.25 eV, so that state might gain up to some tenths of an eV by relaxing.", "At a charge of +3 it has moved so far that it is really an interstitial beside a vacancy. Only the nearest neighbours are listed, so longer bonds may be left out."], "on_the_method": {"known_error": "Only two deep acceptors' levels were checked, which were 0.06 and 0.13 eV deeper than measured."}}, "run_times": {"this_property": ["Our DFT code, r²SCAN single point (20 atoms, 24 k-points): 12 s on 4 vCPUs (AMD EPYC).", "Our DFT code, HSE06 single point with band energies (20 atoms, 24 k-points, bands at 5 k-points): 3.0 min on 16 vCPUs (AMD EPYC).", "Our DFT code, r²SCAN single point with band energies (20 atoms, 54 k-points, bands at 4 k-points): 20 s on 4 vCPUs (AMD EPYC).", "Our DFT code, r²SCAN DFPT Γ-point phonons, permittivity and Born charges with their ground state (20 atoms, 36 k-points, 210-point k-mesh for the density and further k-points of its own for the field's response): 2.6 min on 16 vCPUs (AMD EPYC).", "pydefect, finite-size charge corrections, 33 runs: 2 to 5 s each on 4 vCPUs, summing to 75 s.", "Its runs, timed or not, include those on the perfect crystal, and the semilocal search for the defect's structures."]}}